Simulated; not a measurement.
{"formula": "YMgZnIn", "space_group": "F-43m", "property": "optical response and colour of a metal", "method": {"name": "r²SCAN", "program": "dft", "known_error": "In our tests on 21 metals, its reflectance near 633 nm missed the measured one by 4 percentage points in the median, but by 19 to 28 in copper, TiN and AuAl₂, and in an earlier test by 38 in VN."}, "notes": ["The spectrum is that of independent particles, without local fields or spin–orbit coupling. The free electrons' damping isn't calculated, but taken as 0.1 eV. The transitions between bands are smeared by 0.1 eV, and their lifetimes, which would smooth peaks and dips, are left out.", "A reflectance is a flat surface's at normal incidence, and the colour is that of its mirror reflection in daylight. They and ε are means over polarisations. The film is free-standing and has that mean ε, and the sunlight is AM1.5G. The sphere is far smaller than the wavelength, and a value for a range is a mean over photon energy. The dip is the lowest clear local minimum from 390 to 750 nm, and its place is only rough.", "The lowest plasmon is taken as the first energy at which ε₁ rises through zero with an ε₂ under 2, or under 5 if that zero is sharp. The strongest peak of energy loss can lie far higher. Over 8 eV ε₁ often grazes zero, so the plasmon can be many eV wide, and another zero could have counted. Its energy hasn't been tested against measurement."], "structure": {"cell": {"a": 7.067}, "sites": [["Y", "4a", 0, 0, 0], ["Mg", "4b", 0.5, 0.5, 0.5], ["Zn", "4c", 0.25, 0.25, 0.25], ["In", "4d", 0.75, 0.75, 0.75]], "relaxed_in": "r²SCAN", "starting_structure": "a calculated one from the Alexandria database"}, "values": {"unscreened_plasma_energy_of_free_electrons_eV": 4.22, "lowest_plasmon_eV": 12.15, "interband_onset_eV": null, "reflectance_percent": {"450 nm": 64, "550 nm": 60, "633 nm": 54, "650 nm": 53}, "permittivity_at_633_nm": {"ε1": 7.1, "ε2": 26}, "dip_in_reflectance": {"wavelength_nm": 740, "reflectance_percent": 43}, "interband_ε2": {"0.5 eV": 96, "0.75 eV": 82, "1 eV": 51, "1.25 eV": 19, "1.5 eV": 12, "2 eV": 27, "3 eV": 17, "5 eV": 4.0}, "colour_CIELAB": {"L*": 82, "a*": -2, "b*": -3, "C*": 4}, "sunlight_absorbed_by_an_opaque_piece_percent": 36, "daylight_through_a_10_nm_film_percent": 15, "absorption_of_a_small_sphere_in_water_um2_per_um3": {"400 to 700 nm": 11, "700 to 1350 nm": 6.4}, "mean_interband_ε2_from_800_to_2500_nm": 50}, "ground_state": {"method": "r²SCAN", "program": "dft", "energy_above_hull_meV_per_atom": 87, "magnetic_order": "none"}, "notes_on_the_results": {"notes": ["The mean ε₁ first rises through zero at 0.41 eV, but with an ε₂ of 87 that is too damped to count as a plasmon. The lowest zero that is sharp, or has little loss, is the plasmon at 12.15 eV.", "Up to 8 eV, the mean ε₂ of the transitions between bands has local peaks of 100 at 0.6 eV and 29 at 2.2 eV. It is already over 1 at 0.3 eV, the lowest energy that is looked at, so no onset is given. A clear window, in which it stays under 1 just above the plasmon, is looked for only where the plasmon lies under 5 eV.", "Between 0.5 and 5 eV, a small sphere of it in water absorbs with its most prominent peak at 1.55 eV, where its cross-section for each volume is 13 μm² per μm³ and ε is −2.4 + 13i. By 5 eV that cross-section has risen further, to 120. The sphere's plasmon needs ε₁ near −3.5 and a small ε₂."]}, "run_times": {"this_property": ["r²SCAN single point with independent-particle optics (4 atoms, 9×9×9 k-mesh, 55 bands, k·p interpolation between the k-points): 28 s on 4 vCPUs (AMD EPYC)."]}}